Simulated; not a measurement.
{"solid": "HfAl3", "about": "A crystal that was calculated as a possible film or rival in conductors' atomic layer deposition. It may be unstable, or no solid at these temperatures. It was relaxed from a database's structure, with no shaking. No other forms were searched, so this needn't be the lowest or the usual one.", "method": "Plane-wave PAW DFT, with no Hubbard U or spin–orbit coupling. rev-vdW-DF2 made the structures, and the other functionals are single points on those. Each energy had a search for lower electronic states, and is extrapolated to no smearing. optB88-vdW is close kin to rev-vdW-DF2, so their agreement shows little, and RPBE has no dispersion, which leaves layered and molecular crystals strained or unbound. Every functional's thermal terms come from rev-vdW-DF2's harmonic phonons (by phonopy), at a fixed volume, with no electronic, magnetic or configurational entropy. Melting, sublimation and other changes of phase are ignored.", "lab_check": "Against 26 measured enthalpies of formation of silicides and aluminides, the mean absolute error was 0.032 eV an atom (5.9% of the mean size) in rev-vdW-DF2, 0.046 (8.6%) in r²SCAN+rVV10, 0.049 (9.1%) in optB88-vdW and 0.026 (4.8%) in RPBE. In rev-vdW-DF2, 226 differences between them of over 0.1 eV an atom (0.29 on average) were 15% off, and 100% had the right sign. So rev-vdW-DF2 met our pass mark (0.07 eV an atom and 15%, with differences under 50% off and 85% right in sign). Other solids weren't checked.", "formation_in_eV_an_atom": {"from": "solid Hf and solid Al", "static_energy": {"rev-vdW-DF2": -0.404, "r²SCAN+rVV10": -0.443, "optB88-vdW": -0.404, "RPBE": -0.387}, "agreement_on_that": "The methods agree on the sign, and range over 0.06 eV an atom, or 14% of their mean.", "enthalpy_at_298_K": {"rev-vdW-DF2": -0.402, "r²SCAN+rVV10": -0.44, "optB88-vdW": -0.401, "RPBE": -0.384}, "free_energy_at_200_°C": {"rev-vdW-DF2": -0.376, "r²SCAN+rVV10": -0.414, "optB88-vdW": -0.375, "RPBE": -0.358}, "free_energy_at_300_°C": {"rev-vdW-DF2": -0.37, "r²SCAN+rVV10": -0.408, "optB88-vdW": -0.369, "RPBE": -0.352}, "free_energy_at_400_°C": {"rev-vdW-DF2": -0.364, "r²SCAN+rVV10": -0.403, "optB88-vdW": -0.364, "RPBE": -0.346}}, "in_rev-vdW-DF2": {"space_group": "I4/mmm (139)", "volume_in_Å³_an_atom": 17.04, "shortest_distances_in_Å": {"Al–Al": 2.819, "Al–Hf": 2.82}, "structure": {"cell": {"a_Å": 3.986, "b_Å": 3.986, "c_Å": 9.03, "alpha": 102.753, "beta": 77.247, "gamma": 90.0}, "fractional_positions": "Hf 0.1195 0.8805 0.7610; Hf 0.8805 0.1195 0.2390; Al 0.3755 0.6245 0.2491; Al 0.0000 0.5000 0.0000; Al 0.6245 0.3755 0.7509; Al 0.2500 0.2500 0.5000; Al 0.7500 0.7500 0.5000; Al 0.5000 0.0000 0.0000"}, "phonons": {"atoms_in_the_supercell": 40, "highest_in_cm⁻¹_with_no_LO–TO_splitting": 357, "zero_point_energy_in_eV_an_atom": 0.041, "entropy_at_298_K_in_J/K_a_mole_of_formula_units": 106.9}}, "run_times": ["rev-vdW-DF2 relaxation of a crystal (8 atoms): 20 s on 16 vCPUs (AMD EPYC).", "rev-vdW-DF2 single point, with a search for lower electronic states (8 atoms): 39 s on 16 vCPUs (Intel Xeon).", "r²SCAN+rVV10 single point, with a search for lower electronic states (8 atoms): 106 s on 16 vCPUs (Intel Xeon).", "optB88-vdW single point, with a search for lower electronic states (8 atoms): 20 s on 16 vCPUs (AMD EPYC).", "RPBE single point, with a search for lower electronic states (8 atoms): 15 s on 16 vCPUs (AMD EPYC).", "rev-vdW-DF2 forces for phonopy's finite displacements, in the DFT code (40 atoms): 225 s on 16 vCPUs (AMD EPYC)."]}